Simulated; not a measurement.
{"formula": "KCuZrS3", "space_group": "Cmcm", "property": "point defect", "of": {"defect": "Zr vacancy"}, "method": {"name": "r²SCAN supercell at one k-point, searched from several starting structures in PBEsol, corrected for its size, and set against HSE06's band edges", "program": "VASP 6.6.1, with our DFT code for the band edges and the permittivity, and pydefect 0.10.1 for the correction"}, "notes": ["Charges from +2 to −4 were calculated, in a supercell of 60 atoms whose images lie 9.8 Å apart. There, at one mean-value k-point, away from Γ, VASP relaxed 32 defect structures with PBEsol, and then, with r²SCAN, the best at each charge that the defect held. A relaxation stops, often at its first step in the second functional, once it is predicted to gain under 4 meV more in the first or 8 meV in the second, and that gain is counted. One that runs out of steps may have up to 50 meV left. The size correction (after Kumagai and Oba) uses a static permittivity of 7 to 56 by axis.", "At a charge of −2 or above, the vacancy's holes can bond the anions around it in many ways. So further starting structures brought those anions together, or moved one towards the empty site. The most promising new structures, if any, were also relaxed in r²SCAN, and count where it finds them clearly lower. A still lower one isn't ruled out.", "The remaining notes are on the crystal's structure and ground state.", "r²SCAN puts Cu's and Ag's filled d levels too high, so such a compound's gap is typically 0.6 to 1.1 eV too narrow, and can close."], "caution": "Some of these results are doubtful; see the notes after them.", "values": {"host_band_gap_eV": 1.49, "stable_charges": null, "transition_levels": [{"charges": "-2/-4", "above_valence_band_eV": null, "below_conduction_band_eV": null}], "formation_energy_with_fermi_level_at_valence_band_top_eV": {"0": 1.85, "-2": null, "-4": 4.61}, "formation_energy_with_fermi_level_in_mid_gap_eV": 1.64, "growth_for_these_energies": {"favours_the_defect": "most", "chemical_potentials_from_elements_at_0_K_eV": {"Zr": -5.93}, "in_equilibrium_with": ["solid KS₃ from the Materials Project", "solid KCu₃S₃ from Alexandria"]}, "opposite_growth": {"chemical_potentials_from_elements_at_0_K_eV": {"Zr": -2.3}, "in_equilibrium_with": ["elemental Cu", "solid KZr₂S₄ (structure by analogy)", "solid K₂ZrS₃ (structure by analogy)"], "adds_to_formation_energy_eV": 3.62}}, "structure": {"cell": {"a": 3.753, "b": 14.108, "c": 9.807}, "sites": [["K", "4c", 0, 0.2557, 0.25], ["Cu", "4c", 0, 0.5342, 0.25], ["Zr", "4a", 0, 0, 0], ["S", "4c", 0, 0.9368, 0.25], ["S", "8f", 0, 0.379, 0.5544]], "relaxed_in": "r²SCAN", "starting_structure": "a calculated one from the Materials Project"}, "ground_state": {"method": "r²SCAN", "program": "our DFT code", "energy_above_hull_meV_per_atom": 0, "magnetic_order": "none"}, "notes_on_the_results": {"notes": ["Aligned by the mean electrostatic potential, HSE06's valence-band top lies 0.52 eV below r²SCAN's, and its conduction-band bottom 0.11 eV above r²SCAN's, whose gap is 0.86 eV with the supercell's settings. Unless it is said below, a deep level stays put while those edges move, so its depth changes by that edge's shift.", "At a charge of −4, its 6 nearest S (at first 2.60 Å away) move about 0.2 Å outwards, and its 4 nearest Cu (at first 3.13 Å away) move by under 0.05 Å on average. At a charge of 0, one S atom nearby moves 2.0 Å towards the site, and then has 2 S at 2.10 Å.", "The following capture's numbers are only for information, and aren't settled, since one of its two states is never stable. At a charge of −3 the defect can capture an electron from the conduction-band bottom, which frees 0.80 eV. The atoms then move, by 2.1 amu^½ Å in mass-weighted distance, and give 0.36 eV to phonons, so the emission peaks at 0.43 eV. Of that relaxation, 0.17 eV is the correction for the cell's size, mostly for the ions' polarisation beyond it. The motion and its forces are only those within the cell. By the forces that set off that motion, the phonons' mean energy is 28 meV, and so the Huang–Rhys factor is 13. That makes the band 0.24 eV wide at half its height in the cold, and 0.34 eV at 300 K. The two states' parabolas cross 0.13 eV up, which is the classical barrier to capture without light. Any error in HSE06's gap passes into these energies. This capture is at the level (−3/−4), 0.69 eV above the valence-band top and 0.80 eV below the conduction-band bottom. That isn't among the levels above, since the state at a charge of −3 misses being stable by 0.00 eV where it comes nearest. In that state the hole traps itself. 32% of its orbital is on one Cu, with 15% on another Cu and 20% in all on two S nearby. The first Cu's 4 bonds to S, of 2.28 to 2.34 Å, change by between −0.06 and +0.01 Å. Farther out, one Zr at 3.14 Å moves most, by 0.14 Å outwards.", "These further numbers aren't settled. States at a charge of −1 and −2 aren't counted, since this method can't put a further, loosely held hole on the same footing as the trapped first one. If they are counted, then by r²SCAN's own states, at 0, −1, −2, −3 and −4, without the trapped one, the metastable (−1/−2) lies 0.10 eV above the valence-band top, the metastable (−2/−3) lies 0.66 eV above the valence-band top and (0/−4) lies 0.69 eV above the valence-band top. A carrier in a wide orbital is counted from its band edge there, and moves with it from r²SCAN to HSE06. The energy of so spread a hole depends on the cell. At its one k-point, the perfect crystal's highest filled level lies 0.12 eV below the valence-band top.", "Whether a charge more positive than −2 is stable isn't known, since that turns on an energy that this method can't give.", "These numbers aren't settled, and are only for information. The charges that came out stable are 0 and −4. With the Fermi level at the valence-band top, the formation energy came out at 3.81 eV or less at a charge of −2. A bound isn't a run's energy, but that of the next charge with a weakly bound carrier added. Counted from the valence-band top, the runs put the level (0/−4) at 0.69 eV.", "With the Fermi level at the valence-band top, the formation energy is 3.92 eV at a charge of −3. By these runs that charge is never stable.", "With the Fermi level less than 0.33 eV below the conduction-band bottom its energy is below zero, so it would form until it had pushed the Fermi level back.", "The size correction reaches 2.1 eV, so the energy at a charge of −4 is less sure. Only the nearest neighbours are listed, so longer bonds may be left out."], "on_the_method": {"known_error": "This sort of defect wasn't checked systematically, but donors' levels deeper than 0.1 eV were 0.4 eV from measured ones on average, and anion vacancies' 0.6 eV; formation energies were 0.5 eV off for Schottky and Frenkel pairs, nearly all in halides, and a like calculation of neutral oxygen vacancies was 0.8 eV off."}}, "run_times": {"this_property": ["Our DFT code, r²SCAN single point (12 atoms, 48 k-points): 14 s on 4 vCPUs (Intel Xeon Platinum 8375C).", "Our DFT code, HSE06 single point with band energies (12 atoms, 81 k-points, bands at 2 k-points): 2.0 min on 16 vCPUs (Intel Xeon).", "Our DFT code, r²SCAN single point with band energies (12 atoms, 80 k-points, bands at 4 k-points): 18 s on 4 vCPUs (Intel Xeon).", "Our DFT code, r²SCAN DFPT Γ-point phonons, permittivity and Born charges with their ground state (12 atoms, 120 k-points, 675-point k-mesh for the density and further k-points of its own for the field's response): 2.8 min on 16 vCPUs (AMD EPYC).", "pydefect, finite-size charge corrections, 32 runs: 2 to 5 s each on 4 vCPUs, summing to 84 s.", "Its runs, timed or not, include those on the perfect crystal, and any on an element, but not those behind its hull of competing phases."]}}